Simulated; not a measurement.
{"formula": "CsGdCdSe3", "space_group": "Cmcm", "property": "relaxed structure and ground state", "method": {"name": "r²SCAN+D3", "program": "dft", "in_general": "The crystal is relaxed with density functional theory in a plane-wave PAW code, using r²SCAN+D3, with spin. That is r²SCAN, a meta-GGA functional, with the D3(BJ) correction for dispersion forces. DFT starts from a learned potential's guess (PET-MAD or PET-OMat) where that lies near the starting structure, and from the starting structure too where the guess goes far. A few collinear magnetic orders are tried wherever a moment survives, and the relaxation keeps the starting symmetry unless such an order lowers it. All this is at 0 K, for perfectly ordered crystals, without zero-point energy, spin–orbit coupling or a Hubbard U. D3 adds an attraction between pairs of atoms, whose strength goes by their elements and their numbers of neighbours. It is used with Becke–Johnson damping and without its three-body term. D4 has one, but its pair terms differ too, since they depend on charges and have other fitted numbers. In the binding between layers, chains or molecules, that difference outweighed the triples in about half of 38 crystals that we compared. For some elements the pairs' strength can change abruptly with the number of neighbours, which put steps of up to 75 meV per atom in the energies of their measured crystals as we scaled the cells. Such steps turned up with Cr, Mn, Fe, Co, Ni, Ge, Mo, Tc, Ru, Pd, In, Sn, W, Re, Tl and Pb, though seldom with some of them."}, "structure": {"cell": {"a": 4.282, "b": 15.844, "c": 11.163}, "sites": [["Cs", "4c", 0, 0.2572, 0.25], ["Gd", "4a", 0, 0, 0], ["Cd", "4c", 0, 0.5421, 0.25], ["Se", "4c", 0, 0.9404, 0.25], ["Se", "8f", 0, 0.3787, 0.5465]], "relaxed_in": "r²SCAN+D3", "starting_structure": "a measured one from the Crystallography Open Database", "before_relaxation": {"space_group": "Cmcm", "cell": {"a": 4.278, "b": 15.832, "c": 11.155}, "sites": [["Cs", "4c", 0, 0.2577, 0.25], ["Gd", "4a", 0, 0, 0], ["Cd", "4c", 0, 0.5417, 0.25], ["Se", "4c", 0, 0.9404, 0.25], ["Se", "8f", 0, 0.3786, 0.5471]]}}, "values": {"volume_Å3_per_atom": 31.55, "density_g_per_cm3": 5.61, "formation_energy_eV_per_atom": -1.597, "band_gap_eV": 2.54, "least_direct_gap_eV": 2.56, "magnetic_order": "antiferromagnetic", "net_spin_moment_μB_per_formula_unit": 0.0, "largest_atomic_spin_moment_μB": 6.99}, "measured": ["Measured at 153 K: a = 4.278 Å, b = 15.832 Å and c = 11.155 Å (Mitchell et al., Inorganic Chemistry, 2003; COD 4313792). The relaxed volume is 0.2% larger. In the measured cell, the relaxed fractional coordinates put every atom within 0.01 Å of its measured place."], "notes_on_the_results": {"notes": ["Relaxed CsGdCdSe₃: space group Cmcm, 12 atoms in the primitive cell, 31.55 Å³ per atom, 5.61 g/cm³", "Neighbours: Cs has 8 Se (2 at 3.61, 4 at 3.79 and 2 at 3.83 Å). Gd has 6 Se (4 at 2.92 and 2 at 2.95 Å) [GdSe₆ octahedron, angles 86 to 94°]. Cd has 4 Se (2 at 2.60 and 2 at 2.68 Å) [CdSe₄ tetrahedron, angles 106 to 122°]. Se1 has 2 Cd at 2.68 Å, 2 Gd at 2.95 Å and 2 Cs at 3.61 Å. Se2 has 1 Cd at 2.60 Å, 2 Gd at 2.92 Å and 3 Cs (2 at 3.79 and 1 at 3.83 Å). The shortest Gd–Cd distance is 3.58 Å.", "Formation energy: −1.597 eV per atom, from bcc Cs (space group Im-3m), ferromagnetic hcp Gd (space group P6_3/mmc), hcp Cd (space group P6_3/mmc) and trigonal Se (space group P3_121).", "Magnetism: antiferromagnetic, with no net moment. Spins are opposed in all of the Gd–Gd pairs at 4.28 Å and in all at 5.58 Å. The spins form alternating (112) layers, 3.3 Å apart. The pairs that Se bridges at over 140° are Gd–Se–Gd at 5.58 Å (143°), all opposed. The moments within atomic spheres, whose radii are about 0.4 of each atom's shortest bond and so grow with it, are Gd ±6.99 μB.", "This is the lowest state found from nine collinear starts. On the structure relaxed from parallel spins, rougher runs with fewer k-points give the states these energies in meV per Gd, by the share of Gd–Gd pairs that are opposed: this order (all at 4.28 Å, all at 5.58 Å and half at 8.21 Å), −2.3; all at 4.28 Å, half at 5.58 Å and half at 8.21 Å, −1.8; all at 4.28 Å, none at 5.58 Å and half at 8.21 Å, −1.4; none at 4.28 Å, all at 5.58 Å and none at 8.21 Å, −1.0; parallel, 0. With the full k-points, and relaxed only where that promised a gain, this state lies 2.0 meV per Gd below parallel spins. This order promised next to none, so its structure is the one to which the parallel start relaxed. The list leaves out further states, from −0.9 up.", "Band gap (r²SCAN+D3): 2.54 eV, indirect. The least direct gap is 2.56 eV. That is in the zone of the magnetic cell, which is twice as large as the crystal's primitive cell and folds its bands."]}, "run_times": {"this_calculation": ["r²SCAN+D3 single point, 13 runs (spin-polarised): from 11 s (12 atoms, 20 k-points, light settings) to 27 s (24 atoms, 10 k-points, light settings) on 4 vCPUs (AMD EPYC), summing to 4.0 min.", "r²SCAN+D3 single point, 3 runs (spin-polarised): from 19 s (12 atoms, 144 k-points) to 37 s (24 atoms, 72 k-points) on 16 vCPUs, summing to 81 s.", "r²SCAN+D3 relaxation (12 atoms, 24 k-points, spin-polarised, 6 steps): 21 s on 16 vCPUs (Intel Xeon).", "r²SCAN+D3 single point with band energies, 2 runs (24 atoms, 72 k-points, spin-polarised): 62 s (bands at 29 k-points) and 69 s (bands at 50 k-points) on 16 vCPUs.", "s-dftd3, D3 dispersion energies at several volumes (12 atoms): 2 s on 4 vCPUs (Intel Xeon).", "Together these used 78 vCPU-minutes."]}}